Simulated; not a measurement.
{"material": "Au₂Ga on AlAs(001)", "family": "metallic compounds on III–V and II–VI semiconductors", "design": {"semiconductor": "AlAs", "face": "(001)", "contact": "Au2Ga"}, "name": "Au₂Ga on AlAs(001)", "semiconductor": "AlAs", "semiconductor_face": "(001)", "contact": "Au2Ga", "contact_structure": "relaxed from COD 1510410", "contact_space_group": "Cmc2_1", "spin": "none, so any magnetic order is left out", "terminating_element": null, "segregated_element": null, "method": "Periodic cells of alternating semiconductor and contact, each with two interfaces and its own orientation of the contact, which takes the strain. The learned potential PET-MAD chose each cell's endings and arrangement. Our DFT code then relaxed all but the semiconductor's middle in r²SCAN (PAW, 480 eV). A barrier joins r²SCAN's Fermi level to the bulk's HSE06 band edges through the electrostatic potential in that middle, with spin–orbit coupling in the valence edge. It and the interface energy are means of the cell's two interfaces. The interface energy is against the bulk semiconductor and the strained contact, whose strain energy is the learned potential's, at the chemical potentials given, which are in the middle of any range that is left free, and against the pure element for any added atoms. That with no reservoir has each cell at the potentials that favour it least, of those that the two crystals allow. A relaxation has settled once its forces are under 0.12 eV/Å and the next step promises under 0.03 eV, or once they are under 0.35 eV/Å and two steps have gained under 0.03 eV.", "check_against_measurements": {"summary": "This method failed its comparison with measurements on such contacts. Against 47 published barriers of cleanly laid contacts on III–V crystals, nearly all pure metals and two on an antimony-covered face, it was 0.30 eV off (root mean square), and 0.19 eV too low on average. The difference between two contacts on one crystal was 0.22 eV off, which is worse than the 0.17 eV of predicting none, though the difference between two semiconductors under one metal did beat that. These compounds, the ordered alloys and interface energies are unchecked. So these values are this method's, and aren't known to be a real contact's.", "properties": {}}, "notes": ["arsenic's chemical potential is against its layers as r²SCAN relaxed them, which lie much further apart than in grey arsenic", "every interface is clean and at 0 K; the search lets the outer 3 to 4 Å of each crystal mix, which for a reactive metal can take up most or all of the contact, as that may be only 11 Å thick", "the search is short and can miss the lowest arrangement, and the barriers have no image lowering or band bending", "the k-mesh is shifted to leave out the zone's centre, so states at a band's very edge aren't sampled; a negative barrier means that the Fermi level lies in the band, and its size is rough", "VASP supplied the band edges' small steps from the k-mesh to the true extrema, and the spin–orbit shift"], "caution": "Some of these results are doubtful; see the notes after them.", "electron_barrier_eV": 1.12, "hole_barrier_eV": 0.87, "hse06_band_gap_eV": 1.99, "interface_energy_J_per_m2": 0.52, "interface_energy_with_no_reservoir_J_per_m2": 0.88, "values_are": "means over the cells", "cells_without_a_result": 0, "barrier_standard_error_eV": 0.08, "barrier_standard_error_is": "from the 0.14 eV by which such a contact's cells usually scatter", "chemical_potentials_against_the_elements_eV": {"Al": -0.63, "As": -0.63, "Au": -0.1, "Ga": -0.21}, "cells": [{"contact_face": "(010)", "contact_strains_percent": [4.6, -6.8], "area_angstrom2": 112.8, "formula": "Al56As49Au59Ga30", "electron_barrier_eV": 1.12, "hole_barrier_eV": 0.88, "interface_energy_J_per_m2": 0.45, "k_mesh": [4, 2, 1], "largest_force_eV_per_angstrom": 0.057, "relaxation_settled": true, "thickest_mixed_layer_angstrom": 0.0, "contact_atoms": 89, "contact_atoms_over_3.6_angstrom_from_the_semiconductors": 57, "structure_from_the_learned_potential": {"lattice_angstrom": [[4.014, 8.028, 0.0], [-12.041, 4.014, 0.0], [2.415, -4.317, 35.718]], "species": ["Au", "Au", "Au", "Au", "Ga", "Ga", "Ga", "Ga", "Ga", "Au", "Au", "Au", "Au", "Au", "Au", "Au", "Ga", "Ga", "Au", "Ga", "Ga", "Ga", "Au", "Au", "Au", "Au", "Au", "Au", "Au", "Al", "Al", "Al", "Al", "Al", "Al", "Al", "As", "As", "As", "As", "As", "As", "As", "Al", "Al", "Al", "Al", "Al", "Al", "Al", "As", "As", "As", "As", "As", "As", "As", "Al", "Al", "Al", "Al", "Al", "Al", "Al", "As", "As", "As", "As", "As", "As", "As", "Al", "Al", "Al", "Al", "Al", "Al", "Al", "As", "As", "As", "As", "As", "As", "As", "Al", "Al", "Al", "Al", "Al", "Al", "Al", "As", "As", "As", "As", "As", "As", "As", "Al", "Al", "Al", "Al", "Al", "Al", "Al", "As", "As", "As", "As", "As", "As", "As", "Al", "Al", "Al", "Al", "Al", "Al", "Al", "As", "As", "As", "As", "As", "As", "As", "Al", "Al", "Al", "Al", "Al", "Al", "Al", "Au", "Au", "Au", "Au", "Au", "Au", "Au", "Ga", "Ga", "Ga", "Au", "Au", "Au", "Au", "Ga", "Au", "Au", "Au", "Ga", "Au", "Ga", "Au", "Ga", "Ga", "Ga", "Au", "Au", "Ga", "Au", "Au", "Au", "Au", "Au", "Au", "Au", "Au", "Au", "Au", "Au", "Au", "Ga", "Ga", "Ga", "Ga", "Ga", "Ga", "Ga", "Ga", "Ga", "Ga", "Au", "Au", "Au", "Au", "Au", "Au", "Au", "Au", "Au", "Au"], "cartesian_positions_angstrom": [[0.082, 3.512, -15.122], [-5.384, 8.894, -14.709], [-8.281, 7.948, -14.821], [-4.972, 1.969, -14.3], [-4.635, 6.302, -14.385], [-11.593, 5.067, -14.486], [-8.34, 5.391, -14.298], [-0.772, 7.316, -14.278], [-3.486, 10.37, -13.986], [-7.809, 10.593, -14.129], [-2.21, 5.03, -13.95], [-2.037, 2.063, -13.784], [1.348, 5.807, -14.03], [-6.125, 4.447, -13.168], [-9.988, 4.126, -12.681], [-10.038, 7.255, -12.744], [2.053, 7.813, -12.616], [-3.784, 3.551, -12.382], [-2.311, 8.224, -12.293], [-4.967, 8.392, -12.168], [-0.407, 4.08, -12.307], [-7.609, 8.297, -12.154], [-4.019, 5.99, -11.708], [-3.962, 10.702, -11.372], [-7.95, 5.736, -11.483], [-0.141, 1.656, -11.485], [-0.071, 6.449, -11.517], [0.111, 9.326, -11.344], [-8.053, 10.675, -11.28], [-10.061, 6.027, -10.1], [-2.093, 6.076, -10.036], [-5.93, 5.98, -10.037], [-5.998, 10.071, -9.94], [-1.956, 9.915, -9.996], [1.914, 6.097, -9.954], [-2.007, 1.953, -9.854], [-6.0, 8.004, -8.565], [1.986, 4.011, -8.612], [-5.971, 3.967, -8.582], [-2.012, 4.046, -8.566], [-10.019, 4.068, -8.517], [-2.047, 7.992, -8.461], [1.994, 8.008, -8.394], [-8.037, 8.023, -7.16], [0.001, 4.014, -7.142], [-7.983, 4.025, -7.128], [-3.999, 4.008, -7.112], [-4.05, 8.033, -7.068], [-12.012, 4.013, -7.055], [-0.039, 8.018, -7.039], [0.004, 2.027, -5.682], [-0.002, 5.992, -5.674], [-8.022, 6.032, -5.705], [-8.021, 10.005, -5.69], [-4.017, 2.018, -5.669], [-4.02, 6.01, -5.68], [-4.016, 10.054, -5.684], [-6.021, 10.034, -4.257], [-10.034, 6.021, -4.257], [-6.021, 2.007, -4.257], [-6.021, 6.021, -4.257], [2.007, 6.021, -4.257], [-2.007, 2.007, -4.257], [-2.007, 6.021, -4.257], [-10.034, 4.014, -2.838], [2.007, 4.014, -2.838], [-6.021, 4.014, -2.838], [-6.021, 8.028, -2.838], [2.007, 8.028, -2.838], [-2.007, 4.014, -2.838], [-2.007, 8.028, -2.838], [-4.014, 8.028, -1.419], [-8.028, 4.014, -1.419], [0.0, 8.028, -1.419], [-4.014, 4.014, -1.419], [-8.028, 8.028, -1.419], [0.0, 0.0, -1.419], [0.0, 4.014, -1.419], [-4.014, 10.034, 0.0], [-8.028, 6.021, 0.0], [-4.014, 2.007, 0.0], [-4.014, 6.021, 0.0], [-8.028, 10.034, 0.0], [0.0, 2.007, 0.0], [0.0, 6.021, 0.0], [-2.007, 6.021, 1.419], [-6.021, 2.007, 1.419], [2.007, 6.021, 1.419], [-2.007, 2.007, 1.419], [-6.021, 6.021, 1.419], [-6.021, 10.034, 1.419], [-10.034, 6.021, 1.419], [-2.007, 8.028, 2.838], [-6.021, 4.014, 2.838], [2.007, 8.028, 2.838], [-2.007, 4.014, 2.838], [-6.021, 8.028, 2.838], [-10.034, 4.014, 2.838], [2.007, 4.014, 2.838], [0.0, 4.014, 4.257], [0.0, 8.028, 4.257], [-8.028, 8.028, 4.257], [0.0, 0.0, 4.257], [-4.014, 4.014, 4.257], [-4.014, 8.028, 4.257], [-8.028, 4.014, 4.257], [-0.014, 6.022, 5.686], [-4.032, 2.009, 5.682], [-8.041, 10.032, 5.692], [-0.023, 2.001, 5.688], [-3.995, 6.018, 5.689], [-3.993, 10.035, 5.678], [-7.998, 6.023, 5.684], [-10.029, 6.008, 7.053], [-6.004, 10.004, 7.064], [1.98, 6.05, 7.103], [-5.987, 6.038, 7.114], [-2.043, 1.978, 7.106], [-2.002, 6.019, 7.134], [-6.018, 2.046, 7.131], [-10.018, 3.984, 8.45], [-10.03, 8.018, 8.477], [-1.987, 8.057, 8.54], [-2.03, 3.969, 8.539], [-5.953, 8.04, 8.546], [-6.003, 4.064, 8.596], [1.931, 8.02, 8.59], [0.031, 3.757, 9.924], [-8.01, 12.012, 9.889], [-8.014, 8.066, 9.907], [-8.08, 4.134, 9.998], [-3.946, 8.175, 10.066], [-4.001, 4.045, 10.104], [-0.086, 8.034, 10.16], [-0.69, 5.743, 11.31], [-3.104, 10.274, 11.379], [-8.67, 6.178, 11.394], [0.412, 1.788, 11.541], [-7.75, 10.002, 11.444], [-3.58, 6.144, 11.539], [-3.722, 2.024, 11.69], [1.771, 6.198, 11.645], [-1.578, 3.454, 12.186], [-6.284, 6.482, 12.145], [-9.615, 3.632, 12.184], [-5.287, 8.778, 12.281], [-1.651, 8.119, 12.484], [-5.315, 4.126, 12.566], [2.241, 8.625, 12.663], [1.556, 3.959, 12.987], [-7.624, 4.825, 14.042], [-2.542, 4.204, 14.358], [-8.582, 8.933, 14.35], [-7.853, 11.485, 14.041], [-5.75, 2.111, 14.174], [1.328, 6.557, 14.309], [-10.063, 5.633, 13.982], [-1.243, 6.443, 14.411], [-5.002, 10.432, 14.414], [-0.488, 2.208, 14.594], [-3.583, 8.108, 14.596], [-4.71, 5.577, 14.712], [-6.476, 7.547, 14.652], [-3.353, 1.31, 14.777], [-4.328, 3.482, 16.498], [-0.678, 4.208, 16.628], [-7.151, 2.53, 16.345], [2.233, 5.043, 16.751], [-6.807, 9.95, 16.239], [-2.828, 6.203, 16.607], [0.002, 7.04, 16.826], [-6.519, 5.374, 16.611], [2.893, 7.862, 16.568], [-9.468, 4.485, 16.305], [-4.297, 8.327, 17.135], [-1.157, 9.199, 17.463], [-7.711, 7.604, 17.151], [-2.108, 2.14, 17.038], [1.344, 2.662, 16.809], [-4.864, 4.751, 18.694], [-1.522, 5.512, 18.811], [-7.976, 3.991, 18.514], [1.876, 6.662, 18.954], [-7.123, 11.438, 18.361], [-6.138, 8.992, 18.839], [-3.142, 9.695, 19.212], [-8.831, 8.447, 19.601], [-3.62, 2.486, 19.201], [0.18, 3.704, 19.369], [-3.684, 6.912, 19.329], [-0.454, 7.751, 19.641], [-7.0, 6.245, 19.283], [-1.016, 0.997, 19.214], [-10.002, 5.634, 19.116]]}, "structure_relaxed_in_r2scan": {"lattice_angstrom": [[4.014, 8.028, 0.0], [-12.041, 4.014, 0.0], [2.383, -4.403, 35.677]], "species": ["Au", "Au", "Au", "Au", "Ga", "Ga", "Ga", "Ga", "Ga", "Au", "Au", "Au", "Au", "Au", "Au", "Au", "Ga", "Ga", "Au", "Ga", "Ga", "Ga", "Au", "Au", "Au", "Au", "Au", "Au", "Au", "Al", "Al", "Al", "Al", "Al", "Al", "Al", "As", "As", "As", "As", "As", "As", "As", "Al", "Al", "Al", "Al", "Al", "Al", "Al", "As", "As", "As", "As", "As", "As", "As", "Al", "Al", "Al", "Al", "Al", "Al", "Al", "As", "As", "As", "As", "As", "As", "As", "Al", "Al", "Al", "Al", "Al", "Al", "Al", "As", "As", "As", "As", "As", "As", "As", "Al", "Al", "Al", "Al", "Al", "Al", "Al", "As", "As", "As", "As", "As", "As", "As", "Al", "Al", "Al", "Al", "Al", "Al", "Al", "As", "As", "As", "As", "As", "As", "As", "Al", "Al", "Al", "Al", "Al", "Al", "Al", "As", "As", "As", "As", "As", "As", "As", "Al", "Al", "Al", "Al", "Al", "Al", "Al", "Au", "Au", "Au", "Au", "Au", "Au", "Au", "Ga", "Ga", "Ga", "Au", "Au", "Au", "Au", "Ga", "Au", "Au", "Au", "Ga", "Au", "Ga", "Au", "Ga", "Ga", "Ga", "Au", "Au", "Ga", "Au", "Au", "Au", "Au", "Au", "Au", "Au", "Au", "Au", "Au", "Au", "Au", "Ga", "Ga", "Ga", "Ga", "Ga", "Ga", "Ga", "Ga", "Ga", "Ga", "Au", "Au", "Au", "Au", "Au", "Au", "Au", "Au", "Au", "Au"], "cartesian_positions_angstrom": [[0.09, 3.555, -15.164], [-5.39, 8.965, -14.661], [-8.199, 7.958, -14.723], [-4.923, 1.922, -14.245], [-4.645, 6.3, -14.33], [-11.504, 5.086, -14.592], [-8.326, 5.388, -14.235], [-0.755, 7.283, -14.209], [-3.421, 10.375, -14.065], [-7.847, 10.653, -14.128], [-2.227, 5.036, -13.955], [-1.976, 2.069, -13.84], [1.382, 5.791, -14.02], [-6.103, 4.426, -13.125], [-9.994, 4.075, -12.648], [-10.06, 7.226, -12.773], [2.061, 7.839, -12.638], [-3.734, 3.549, -12.424], [-2.304, 8.239, -12.242], [-5.008, 8.368, -12.174], [-0.381, 4.114, -12.354], [-7.628, 8.218, -12.076], [-4.04, 5.988, -11.66], [-3.935, 10.623, -11.396], [-7.983, 5.685, -11.444], [-0.135, 1.647, -11.496], [-0.06, 6.483, -11.51], [0.124, 9.367, -11.315], [-8.068, 10.602, -11.28], [-10.087, 6.014, -10.065], [-2.083, 6.075, -10.026], [-5.964, 5.98, -9.997], [-5.981, 10.087, -9.953], [-1.935, 9.946, -9.957], [1.888, 6.098, -9.937], [-1.978, 1.95, -9.839], [-6.007, 8.023, -8.563], [1.971, 4.014, -8.608], [-5.982, 3.976, -8.547], [-2.012, 4.047, -8.563], [-10.042, 4.06, -8.503], [-2.046, 7.996, -8.46], [1.996, 8.008, -8.383], [-8.044, 8.027, -7.165], [-0.005, 4.016, -7.136], [-8.004, 4.023, -7.12], [-3.996, 4.009, -7.104], [-4.05, 8.033, -7.07], [-12.019, 4.008, -7.04], [-0.041, 8.016, -7.04], [0.002, 2.028, -5.674], [-0.003, 5.993, -5.667], [-8.025, 6.034, -5.701], [-8.025, 10.002, -5.68], [-4.016, 2.015, -5.665], [-4.018, 6.013, -5.673], [-4.017, 10.053, -5.677], [-6.021, 10.034, -4.257], [-10.034, 6.021, -4.257], [-6.021, 2.007, -4.257], [-6.021, 6.021, -4.257], [2.007, 6.021, -4.257], [-2.007, 2.007, -4.257], [-2.007, 6.021, -4.257], [-10.034, 4.014, -2.838], [2.007, 4.014, -2.838], [-6.021, 4.014, -2.838], [-6.021, 8.028, -2.838], [2.007, 8.028, -2.838], [-2.007, 4.014, -2.838], [-2.007, 8.028, -2.838], [-4.014, 8.028, -1.419], [-8.028, 4.014, -1.419], [0.0, 8.028, -1.419], [-4.014, 4.014, -1.419], [-8.028, 8.028, -1.419], [0.0, 0.0, -1.419], [0.0, 4.014, -1.419], [-4.014, 10.034, 0.0], [-8.028, 6.021, 0.0], [-4.014, 2.007, 0.0], [-4.014, 6.021, 0.0], [-8.028, 10.034, 0.0], [0.0, 2.007, 0.0], [0.0, 6.021, 0.0], [-2.007, 6.021, 1.419], [-6.021, 2.007, 1.419], [2.007, 6.021, 1.419], [-2.007, 2.007, 1.419], [-6.021, 6.021, 1.419], [-6.021, 10.034, 1.419], [-10.034, 6.021, 1.419], [-2.007, 8.028, 2.838], [-6.021, 4.014, 2.838], [2.007, 8.028, 2.838], [-2.007, 4.014, 2.838], [-6.021, 8.028, 2.838], [-10.034, 4.014, 2.838], [2.007, 4.014, 2.838], [0.0, 4.014, 4.257], [0.0, 8.028, 4.257], [-8.028, 8.028, 4.257], [0.0, 0.0, 4.257], [-4.014, 4.014, 4.257], [-4.014, 8.028, 4.257], [-8.028, 4.014, 4.257], [-0.008, 6.024, 5.677], [-4.028, 2.01, 5.675], [-8.033, 10.031, 5.681], [-0.014, 2.004, 5.674], [-3.992, 6.022, 5.685], [-3.984, 10.036, 5.672], [-7.987, 6.026, 5.683], [-10.023, 6.025, 7.048], [-5.998, 10.012, 7.059], [1.988, 6.048, 7.097], [-5.977, 6.056, 7.127], [-2.032, 1.984, 7.094], [-1.995, 6.028, 7.13], [-6.011, 2.049, 7.133], [-10.013, 4.003, 8.43], [-10.031, 8.029, 8.478], [-1.98, 8.06, 8.539], [-2.019, 3.978, 8.522], [-5.941, 8.07, 8.564], [-5.995, 4.073, 8.589], [1.959, 8.025, 8.566], [0.033, 3.761, 9.924], [-7.991, 12.032, 9.884], [-8.016, 8.081, 9.906], [-8.08, 4.142, 9.964], [-3.926, 8.22, 10.081], [-3.981, 4.015, 10.075], [-0.042, 8.024, 10.11], [-0.687, 5.77, 11.28], [-3.174, 10.316, 11.423], [-8.652, 6.192, 11.386], [0.402, 1.815, 11.531], [-7.762, 10.018, 11.448], [-3.642, 6.124, 11.488], [-3.799, 1.996, 11.632], [1.765, 6.239, 11.649], [-1.654, 3.489, 12.161], [-6.273, 6.46, 12.141], [-9.628, 3.635, 12.159], [-5.314, 8.765, 12.349], [-1.773, 8.104, 12.44], [-5.31, 4.104, 12.607], [2.19, 8.683, 12.657], [1.555, 3.971, 12.996], [-7.631, 4.786, 14.008], [-2.514, 4.21, 14.391], [-8.556, 8.994, 14.285], [-7.864, 11.563, 14.007], [-5.748, 2.068, 14.156], [1.32, 6.588, 14.306], [-10.061, 5.608, 13.938], [-1.274, 6.457, 14.359], [-4.963, 10.468, 14.451], [-0.418, 2.286, 14.62], [-3.633, 8.129, 14.657], [-4.683, 5.592, 14.756], [-6.543, 7.482, 14.601], [-3.305, 1.37, 14.757], [-4.308, 3.486, 16.506], [-0.638, 4.144, 16.755], [-7.086, 2.496, 16.376], [2.258, 5.027, 16.708], [-6.859, 9.939, 16.142], [-2.799, 6.215, 16.61], [0.008, 6.98, 16.833], [-6.517, 5.336, 16.595], [2.829, 7.847, 16.51], [-9.417, 4.448, 16.293], [-4.294, 8.343, 17.212], [-1.064, 9.19, 17.452], [-7.733, 7.559, 17.075], [-2.116, 2.131, 17.089], [1.41, 2.644, 16.678], [-4.917, 4.738, 18.707], [-1.501, 5.516, 18.792], [-7.954, 3.952, 18.542], [1.843, 6.556, 18.914], [-7.122, 11.488, 18.225], [-6.28, 9.024, 18.76], [-3.059, 9.652, 19.208], [-8.94, 8.329, 19.566], [-3.631, 2.471, 19.236], [-0.044, 3.556, 19.567], [-3.678, 6.877, 19.332], [-0.443, 7.729, 19.64], [-7.033, 6.261, 19.25], [-1.092, 0.852, 19.205], [-10.041, 5.65, 19.037]]}}, {"contact_face": "(001)", "contact_strains_percent": [0.1, -6.2], "area_angstrom2": 112.8, "formula": "Al56As49Au74Ga32", "electron_barrier_eV": 1.1, "hole_barrier_eV": 0.89, "interface_energy_J_per_m2": 0.56, "k_mesh": [4, 2, 1], "largest_force_eV_per_angstrom": 0.032, "relaxation_settled": true, "thickest_mixed_layer_angstrom": 0.0, "contact_atoms": 106, "contact_atoms_over_3.6_angstrom_from_the_semiconductors": 75, "structure_from_the_learned_potential": {"lattice_angstrom": [[-8.028, 4.014, 0.0], [-4.014, -12.041, 0.0], [-0.516, 4.148, 38.011]], "species": ["Ga", "Ga", "Ga", "Ga", "Ga", "Ga", "Ga", "Au", "Au", "Au", "Au", "Ga", "Au", "Au", "Au", "Au", "Au", "Au", "Au", "Au", "Au", "Au", "Al", "Al", "Al", "Al", "Al", "Al", "Al", "As", "As", "As", "As", "As", "As", "As", "Al", "Al", "Al", "Al", "Al", "Al", "Al", "As", "As", "As", "As", "As", "As", "As", "Al", "Al", "Al", "Al", "Al", "Al", "Al", "As", "As", "As", "As", "As", "As", "As", "Al", "Al", "Al", "Al", "Al", "Al", "Al", "As", "As", "As", "As", "As", "As", "As", "Al", "Al", "Al", "Al", "Al", "Al", "Al", "As", "As", "As", "As", "As", "As", "As", "Al", "Al", "Al", "Al", "Al", "Al", "Al", "As", "As", "As", "As", "As", "As", "As", "Al", "Al", "Al", "Al", "Al", "Al", "Al", "As", "As", "As", "As", "As", "As", "As", "Al", "Al", "Al", "Al", "Al", "Al", "Al", "Au", "Au", "Au", "Au", "Au", "Au", "Au", "Au", "Au", "Au", "Ga", "Au", "Au", "Ga", "Ga", "Ga", "Ga", "Ga", "Ga", "Ga", "Au", "Au", "Au", "Au", "Au", "Au", "Au", "Au", "Au", "Au", "Au", "Au", "Au", "Au", "Au", "Au", "Ga", "Ga", "Ga", "Ga", "Ga", "Ga", "Ga", "Ga", "Au", "Au", "Au", "Au", "Au", "Au", "Au", "Au", "Au", "Au", "Au", "Au", "Au", "Au", "Au", "Au", "Ga", "Ga", "Ga", "Ga", "Ga", "Ga", "Ga", "Ga", "Au", "Au", "Au", "Au", "Au", "Au", "Au", "Au", "Au", "Au", "Au", "Au", "Au", "Au", "Au", "Au"], "cartesian_positions_angstrom": [[-8.556, -7.496, -14.024], [-7.96, -4.478, -13.832], [-6.769, -1.358, -13.767], [-6.199, 2.142, -13.809], [-3.926, -7.414, -13.852], [-1.858, -1.504, -13.477], [-4.586, -10.687, -13.548], [-2.182, -3.96, -12.662], [-9.743, -3.002, -12.668], [-6.037, -8.45, -12.77], [-2.698, 0.639, -12.365], [-4.782, -4.183, -12.05], [-5.588, 0.265, -12.131], [-7.328, -3.857, -11.272], [-10.529, -7.668, -12.334], [-7.944, -6.51, -11.55], [-7.995, 1.807, -11.608], [-3.869, -1.861, -11.528], [-8.333, -9.332, -11.401], [-7.965, -1.152, -11.366], [-4.184, -6.539, -11.347], [-3.823, -9.384, -11.326], [-6.111, -9.924, -10.178], [-2.006, -6.074, -10.124], [-5.907, -1.962, -9.998], [-1.867, -2.05, -10.002], [-6.169, 1.971, -9.903], [-9.9, -6.149, -10.002], [-6.106, -5.951, -9.884], [-2.0, 0.057, -8.666], [-9.994, -4.05, -8.596], [-2.003, -4.072, -8.577], [-6.008, -3.948, -8.44], [-6.026, -0.017, -8.466], [-6.057, -8.037, -8.525], [-10.056, -8.064, -8.465], [-3.963, 0.01, -7.136], [-3.996, -8.041, -7.151], [-0.056, 0.029, -7.115], [-3.966, -4.02, -7.077], [-8.056, -0.012, -7.085], [-8.045, -3.996, -7.076], [-8.037, -8.052, -7.063], [-3.997, -1.994, -5.696], [-4.005, 1.983, -5.672], [-8.03, -6.022, -5.681], [-8.044, 2.021, -5.699], [-4.019, -10.021, -5.69], [-4.007, -6.045, -5.698], [-8.037, -2.001, -5.663], [-2.007, -6.021, -4.257], [-2.007, -2.007, -4.257], [-6.021, -10.034, -4.257], [-6.021, -2.007, -4.257], [-6.021, 2.007, -4.257], [-10.034, -6.021, -4.257], [-6.021, -6.021, -4.257], [-2.007, -4.014, -2.838], [-2.007, 0.0, -2.838], [-6.021, -8.028, -2.838], [-6.021, 0.0, -2.838], [-10.034, -8.028, -2.838], [-10.034, -4.014, -2.838], [-6.021, -4.014, -2.838], [-8.028, -4.014, -1.419], [-8.028, 0.0, -1.419], [-4.014, -12.041, -1.419], [-4.014, -4.014, -1.419], [-4.014, 0.0, -1.419], [-8.028, -8.028, -1.419], [-4.014, -8.028, -1.419], [-8.028, -2.007, 0.0], [-8.028, 2.007, 0.0], [-4.014, -10.034, 0.0], [-4.014, -2.007, 0.0], [-4.014, 2.007, 0.0], [-8.028, -6.021, 0.0], [-4.014, -6.021, 0.0], [-6.021, -6.021, 1.419], [-6.021, -2.007, 1.419], [-6.021, 2.007, 1.419], [-2.007, -6.021, 1.419], [-2.007, -2.007, 1.419], [-6.021, -10.034, 1.419], [-10.034, -6.021, 1.419], [-6.021, -4.014, 2.838], [-6.021, 0.0, 2.838], [-10.034, -8.028, 2.838], [-2.007, -4.014, 2.838], [-2.007, 0.0, 2.838], [-6.021, -8.028, 2.838], [-10.034, -4.014, 2.838], [-4.014, -8.028, 4.257], [-4.014, -4.014, 4.257], [-4.014, 0.0, 4.257], [-8.028, -4.014, 4.257], [-8.028, 0.0, 4.257], [-4.014, -12.041, 4.257], [-8.028, -8.028, 4.257], [-4.011, -6.021, 5.663], [-4.021, -1.998, 5.69], [-4.012, 2.004, 5.68], [-8.022, -2.003, 5.703], [-8.04, 2.009, 5.689], [-4.028, -10.042, 5.689], [-8.006, -6.028, 5.687], [-10.029, -6.014, 7.068], [-6.021, 1.997, 7.084], [-2.025, -5.982, 7.09], [-5.988, -6.048, 7.098], [-6.038, -10.056, 7.116], [-2.022, -1.99, 7.112], [-6.013, -2.0, 7.132], [-9.996, -8.032, 8.499], [-10.063, -3.996, 8.465], [-5.905, -4.057, 8.522], [-2.06, -3.984, 8.547], [-5.979, -8.054, 8.553], [-6.041, 0.032, 8.56], [-2.037, -0.003, 8.581], [-7.99, -4.003, 9.808], [-12.025, -7.997, 9.962], [-7.964, -7.971, 10.034], [-8.122, 0.085, 10.04], [-3.973, -8.22, 10.026], [-4.034, 0.022, 10.097], [-3.95, -3.994, 10.207], [-8.774, -5.796, 11.382], [-7.604, -2.056, 11.369], [-8.534, 2.156, 11.634], [-3.992, -6.238, 11.622], [-4.757, -1.968, 11.476], [-3.607, -10.142, 11.632], [-9.932, -8.637, 11.621], [-7.508, -10.069, 11.639], [-6.116, 0.573, 11.77], [-6.137, -4.474, 11.875], [-9.757, -3.318, 12.038], [-6.572, -7.376, 12.174], [-1.865, -4.441, 12.087], [-1.606, 0.476, 12.571], [-2.701, -2.194, 12.983], [-4.498, -8.254, 13.469], [-6.471, -1.207, 13.694], [-8.852, -7.326, 13.726], [-7.359, -4.197, 14.194], [-5.759, 1.863, 14.049], [-10.021, -5.042, 14.01], [-11.412, -8.063, 13.99], [-8.135, 0.788, 14.4], [-8.84, -2.107, 14.304], [-6.806, -8.399, 14.866], [-3.395, 0.951, 14.449], [-4.33, -1.712, 14.905], [-5.287, -5.687, 14.377], [-3.16, -7.002, 15.593], [-4.509, -9.978, 15.449], [-1.568, -0.99, 15.441], [-2.881, -4.191, 14.867], [-8.104, -5.987, 16.021], [-9.296, -8.724, 16.274], [-5.887, 0.412, 16.34], [-6.768, -2.435, 16.309], [-9.123, -3.711, 16.923], [-10.565, -6.545, 16.986], [-7.638, 2.504, 16.95], [-8.65, -0.422, 16.71], [-5.466, -6.589, 16.868], [-6.433, -9.408, 17.212], [-3.429, -0.225, 17.131], [-4.471, -3.574, 16.872], [-3.854, -8.427, 17.974], [-4.95, -11.437, 18.011], [-2.209, -2.48, 17.917], [-2.779, -5.351, 17.883], [-6.521, -4.609, 18.187], [-7.531, -7.433, 18.543], [-4.5, 1.678, 18.644], [-5.435, -1.304, 18.691], [-9.393, -5.332, 19.042], [-10.457, -8.273, 19.069], [-7.509, 0.779, 18.838], [-8.216, -2.199, 18.867], [-4.828, -6.417, 19.753], [-5.943, -9.433, 19.956], [-2.936, -0.436, 19.964], [-4.128, -3.557, 19.865], [-3.388, -8.556, 20.562], [-4.57, -11.629, 20.663], [-1.481, -2.499, 20.523], [-2.335, -5.548, 20.464], [-7.361, -5.632, 20.657], [-8.452, -8.722, 20.819], [-5.465, 0.418, 20.827], [-6.391, -2.716, 20.804], [-8.921, -3.583, 21.344], [-10.266, -6.78, 21.579], [-7.17, 2.363, 21.542], [-7.968, -0.517, 21.358], [-6.356, -7.541, 22.113], [-3.374, 1.199, 22.462], [-4.248, -1.48, 22.308], [-5.35, -4.827, 22.257], [-3.304, -6.84, 22.647], [-4.679, -9.762, 22.625], [-1.453, -0.833, 23.04], [-2.494, -3.874, 22.53], [-8.267, -5.728, 23.286], [-8.829, -8.612, 23.408], [-6.057, 0.614, 23.614], [-6.831, -2.196, 23.39]]}, "structure_relaxed_in_r2scan": {"lattice_angstrom": [[-8.028, 4.014, 0.0], [-4.014, -12.041, 0.0], [-0.551, 4.172, 37.96]], "species": ["Ga", "Ga", "Ga", "Ga", "Ga", "Ga", "Ga", "Au", "Au", "Au", "Au", "Ga", "Au", "Au", "Au", "Au", "Au", "Au", "Au", "Au", "Au", "Au", "Al", "Al", "Al", "Al", "Al", "Al", "Al", "As", "As", "As", "As", "As", "As", "As", "Al", "Al", "Al", "Al", "Al", "Al", "Al", "As", "As", "As", "As", "As", "As", "As", "Al", "Al", "Al", "Al", "Al", "Al", "Al", "As", "As", "As", "As", "As", "As", "As", "Al", "Al", "Al", "Al", "Al", "Al", "Al", "As", "As", "As", "As", "As", "As", "As", "Al", "Al", "Al", "Al", "Al", "Al", "Al", "As", "As", "As", "As", "As", "As", "As", "Al", "Al", "Al", "Al", "Al", "Al", "Al", "As", "As", "As", "As", "As", "As", "As", "Al", "Al", "Al", "Al", "Al", "Al", "Al", "As", "As", "As", "As", "As", "As", "As", "Al", "Al", "Al", "Al", "Al", "Al", "Al", "Au", "Au", "Au", "Au", "Au", "Au", "Au", "Au", "Au", "Au", "Ga", "Au", "Au", "Ga", "Ga", "Ga", "Ga", "Ga", "Ga", "Ga", "Au", "Au", "Au", "Au", "Au", "Au", "Au", "Au", "Au", "Au", "Au", "Au", "Au", "Au", "Au", "Au", "Ga", "Ga", "Ga", "Ga", "Ga", "Ga", "Ga", "Ga", "Au", "Au", "Au", "Au", "Au", "Au", "Au", "Au", "Au", "Au", "Au", "Au", "Au", "Au", "Au", "Au", "Ga", "Ga", "Ga", "Ga", "Ga", "Ga", "Ga", "Ga", "Au", "Au", "Au", "Au", "Au", "Au", "Au", "Au", "Au", "Au", "Au", "Au", "Au", "Au", "Au", "Au"], "cartesian_positions_angstrom": [[-8.334, -7.61, -13.944], [-8.047, -4.284, -13.885], [-6.92, -1.198, -13.808], [-6.044, 2.156, -13.758], [-3.958, -7.571, -13.888], [-1.835, -1.562, -13.438], [-4.552, -11.011, -13.586], [-2.265, -4.062, -12.903], [-9.828, -2.941, -12.69], [-6.037, -8.52, -12.695], [-2.709, 0.623, -12.333], [-4.834, -4.2, -11.976], [-5.614, 0.249, -12.074], [-7.4, -3.828, -11.275], [-10.422, -7.671, -12.32], [-7.947, -6.482, -11.499], [-7.991, 1.836, -11.577], [-3.85, -1.9, -11.557], [-8.322, -9.374, -11.31], [-8.008, -1.129, -11.402], [-4.252, -6.576, -11.348], [-3.861, -9.528, -11.338], [-6.099, -9.922, -10.118], [-2.058, -6.089, -10.146], [-5.906, -1.963, -10.026], [-1.874, -2.002, -9.99], [-6.19, 1.984, -9.838], [-9.902, -6.126, -9.964], [-6.12, -5.913, -9.836], [-1.988, 0.073, -8.631], [-9.998, -4.028, -8.588], [-2.006, -4.067, -8.617], [-5.989, -3.916, -8.421], [-6.023, -0.035, -8.463], [-6.061, -8.017, -8.501], [-10.056, -8.04, -8.43], [-3.968, 0.007, -7.128], [-3.998, -8.026, -7.146], [-0.05, 0.033, -7.089], [-3.951, -4.015, -7.076], [-8.061, -0.024, -7.11], [-8.037, -3.984, -7.08], [-8.034, -8.048, -7.048], [-3.991, -1.993, -5.684], [-4.008, 1.982, -5.662], [-8.03, -6.009, -5.675], [-8.044, 2.007, -5.698], [-4.018, -10.008, -5.677], [-4.003, -6.035, -5.686], [-8.039, -1.997, -5.656], [-2.007, -6.021, -4.257], [-2.007, -2.007, -4.257], [-6.021, -10.034, -4.257], [-6.021, -2.007, -4.257], [-6.021, 2.007, -4.257], [-10.034, -6.021, -4.257], [-6.021, -6.021, -4.257], [-2.007, -4.014, -2.838], [-2.007, 0.0, -2.838], [-6.021, -8.028, -2.838], [-6.021, 0.0, -2.838], [-10.034, -8.028, -2.838], [-10.034, -4.014, -2.838], [-6.021, -4.014, -2.838], [-8.028, -4.014, -1.419], [-8.028, 0.0, -1.419], [-4.014, -12.041, -1.419], [-4.014, -4.014, -1.419], [-4.014, 0.0, -1.419], [-8.028, -8.028, -1.419], [-4.014, -8.028, -1.419], [-8.028, -2.007, 0.0], [-8.028, 2.007, 0.0], [-4.014, -10.034, 0.0], [-4.014, -2.007, 0.0], [-4.014, 2.007, 0.0], [-8.028, -6.021, 0.0], [-4.014, -6.021, 0.0], [-6.021, -6.021, 1.419], [-6.021, -2.007, 1.419], [-6.021, 2.007, 1.419], [-2.007, -6.021, 1.419], [-2.007, -2.007, 1.419], [-6.021, -10.034, 1.419], [-10.034, -6.021, 1.419], [-6.021, -4.014, 2.838], [-6.021, 0.0, 2.838], [-10.034, -8.028, 2.838], [-2.007, -4.014, 2.838], [-2.007, 0.0, 2.838], [-6.021, -8.028, 2.838], [-10.034, -4.014, 2.838], [-4.014, -8.028, 4.257], [-4.014, -4.014, 4.257], [-4.014, 0.0, 4.257], [-8.028, -4.014, 4.257], [-8.028, 0.0, 4.257], [-4.014, -12.041, 4.257], [-8.028, -8.028, 4.257], [-4.002, -6.022, 5.66], [-4.021, -1.999, 5.681], [-4.001, 2.011, 5.664], [-8.029, -2.001, 5.69], [-8.051, 2.013, 5.672], [-4.024, -10.036, 5.684], [-8.013, -6.024, 5.676], [-10.028, -5.998, 7.076], [-6.022, 2.018, 7.047], [-2.019, -5.977, 7.102], [-5.992, -6.042, 7.083], [-6.032, -10.042, 7.117], [-2.024, -1.992, 7.113], [-6.02, -1.988, 7.114], [-10.007, -8.021, 8.476], [-10.036, -3.987, 8.488], [-5.936, -4.046, 8.488], [-2.052, -3.979, 8.554], [-5.992, -8.036, 8.546], [-6.039, 0.059, 8.496], [-2.033, 0.004, 8.568], [-7.963, -4.031, 9.861], [-12.022, -7.985, 9.946], [-7.998, -8.02, 9.996], [-8.07, 0.109, 9.99], [-3.978, -8.175, 10.002], [-4.056, 0.006, 10.034], [-4.004, -3.966, 10.127], [-8.753, -5.892, 11.357], [-7.559, -2.018, 11.328], [-8.521, 2.142, 11.574], [-3.974, -6.158, 11.55], [-4.71, -1.962, 11.46], [-3.666, -10.091, 11.595], [-9.948, -8.694, 11.691], [-7.528, -10.089, 11.568], [-6.134, 0.496, 11.874], [-6.09, -4.399, 12.02], [-9.723, -3.253, 12.029], [-6.503, -7.395, 12.141], [-1.754, -4.421, 12.117], [-1.664, 0.427, 12.569], [-2.676, -2.197, 12.994], [-4.524, -8.221, 13.532], [-6.48, -1.216, 13.801], [-8.845, -7.326, 13.706], [-7.396, -4.186, 14.263], [-5.929, 1.936, 14.103], [-10.055, -5.042, 13.91], [-11.421, -7.898, 13.946], [-8.238, 0.814, 14.504], [-8.863, -2.102, 14.337], [-6.891, -8.574, 14.747], [-3.632, 0.806, 14.252], [-4.313, -1.831, 14.948], [-5.323, -5.724, 14.392], [-3.154, -7.033, 15.59], [-4.515, -9.939, 15.499], [-1.575, -0.833, 15.369], [-2.917, -4.252, 14.861], [-8.044, -6.063, 15.966], [-9.34, -8.725, 16.284], [-5.83, 0.376, 16.337], [-6.791, -2.391, 16.388], [-9.103, -3.788, 16.915], [-10.497, -6.476, 16.943], [-7.7, 2.422, 16.926], [-8.746, -0.52, 16.754], [-5.422, -6.539, 16.896], [-6.463, -9.398, 17.131], [-3.444, -0.326, 17.169], [-4.457, -3.534, 16.96], [-3.842, -8.444, 17.969], [-5.009, -11.489, 17.955], [-2.106, -2.488, 17.924], [-2.893, -5.425, 17.929], [-6.557, -4.594, 18.2], [-7.545, -7.442, 18.535], [-4.449, 1.635, 18.596], [-5.514, -1.456, 18.803], [-9.373, -5.304, 19.11], [-10.462, -8.266, 18.933], [-7.421, 0.668, 18.806], [-8.288, -2.226, 18.877], [-4.908, -6.539, 19.772], [-5.902, -9.443, 19.839], [-3.045, -0.634, 20.034], [-4.164, -3.663, 19.891], [-3.36, -8.57, 20.607], [-4.597, -11.62, 20.536], [-1.387, -2.577, 20.483], [-2.319, -5.639, 20.474], [-7.302, -5.643, 20.636], [-8.55, -8.737, 20.746], [-5.437, 0.376, 20.82], [-6.131, -2.673, 21.219], [-8.638, -3.522, 21.37], [-10.255, -6.83, 21.509], [-7.088, 2.371, 21.406], [-7.906, -0.586, 21.395], [-6.476, -7.722, 22.063], [-3.308, 1.388, 22.203], [-4.286, -1.227, 22.712], [-5.27, -5.12, 22.316], [-3.082, -6.907, 22.694], [-4.586, -9.774, 22.68], [-1.5, -0.838, 22.719], [-2.578, -3.876, 22.409], [-8.219, -5.801, 23.206], [-8.898, -8.646, 23.472], [-6.118, 0.836, 23.662], [-6.808, -1.917, 23.81]]}}, {"contact_face": "(001)", "contact_strains_percent": [0.1, -6.2], "area_angstrom2": 112.8, "formula": "Al63As56Au55Ga24", "electron_barrier_eV": 1.16, "hole_barrier_eV": 0.84, "interface_energy_J_per_m2": 0.55, "k_mesh": [4, 2, 1], "largest_force_eV_per_angstrom": 0.052, "relaxation_settled": true, "thickest_mixed_layer_angstrom": 0.0, "contact_atoms": 79, "contact_atoms_over_3.6_angstrom_from_the_semiconductors": 49, "structure_from_the_learned_potential": {"lattice_angstrom": [[4.014, 8.028, 0.0], [-12.041, 4.014, 0.0], [2.149, -1.985, 37.019]], "species": ["Au", "Au", "Au", "Ga", "Ga", "Ga", "Ga", "Ga", "Au", "Ga", "Au", "Au", "Ga", "Ga", "Au", "Au", "Au", "Au", "Au", "Au", "Au", "Au", "Au", "Al", "Al", "Al", "Al", "Al", "Al", "Al", "As", "As", "As", "As", "As", "As", "As", "Al", "Al", "Al", "Al", "Al", "Al", "Al", "As", "As", "As", "As", "As", "As", "As", "Al", "Al", "Al", "Al", "Al", "Al", "Al", "As", "As", "As", "As", "As", "As", "As", "Al", "Al", "Al", "Al", "Al", "Al", "Al", "As", "As", "As", "As", "As", "As", "As", "Al", "Al", "Al", "Al", "Al", "Al", "Al", "As", "As", "As", "As", "As", "As", "As", "Al", "Al", "Al", "Al", "Al", "Al", "Al", "As", "As", "As", "As", "As", "As", "As", "Al", "Al", "Al", "Al", "Al", "Al", "Al", "As", "As", "As", "As", "As", "As", "As", "Al", "Al", "Al", "Al", "Al", "Al", "Al", "As", "As", "As", "As", "As", "As", "As", "Al", "Al", "Al", "Al", "Al", "Al", "Al", "Au", "Au", "Au", "Au", "Au", "Au", "Au", "Au", "Au", "Au", "Au", "Au", "Au", "Ga", "Ga", "Ga", "Ga", "Au", "Ga", "Ga", "Ga", "Au", "Au", "Ga", "Au", "Au", "Au", "Au", "Au", "Au", "Au", "Au", "Au", "Au", "Au", "Au", "Ga", "Ga", "Ga", "Ga", "Ga", "Ga", "Ga", "Ga", "Au", "Au", "Au", "Au", "Au", "Au", "Au", "Au", "Au", "Au", "Au", "Au"], "cartesian_positions_angstrom": [[-6.201, 8.586, -17.314], [-3.22, 7.802, -17.202], [2.362, 5.823, -17.042], [0.455, 4.06, -16.475], [-2.298, 5.496, -16.469], [-8.38, 7.21, -16.374], [-5.172, 6.257, -16.299], [-2.0, 10.014, -16.07], [0.304, 9.064, -15.383], [-7.96, 4.112, -15.667], [-4.159, 3.838, -15.633], [-10.614, 5.952, -15.424], [-1.162, 1.609, -15.394], [-7.612, 10.087, -15.465], [-4.334, 9.566, -15.197], [-0.127, 6.195, -15.235], [-6.488, 7.838, -14.511], [-2.181, 7.89, -14.364], [2.303, 7.343, -14.307], [-9.744, 8.449, -14.35], [-1.727, 3.93, -14.287], [-9.995, 3.549, -14.171], [-6.154, 5.036, -14.027], [-0.013, 7.932, -12.995], [-4.327, 8.043, -12.977], [-3.999, 3.962, -12.994], [0.311, 4.015, -12.838], [-7.937, 12.014, -12.711], [-8.033, 4.1, -12.675], [-8.053, 8.044, -12.59], [-4.013, 1.948, -11.533], [-4.045, 6.008, -11.517], [0.037, 6.024, -11.392], [-4.041, 9.998, -11.408], [0.042, 2.029, -11.372], [-7.988, 10.061, -11.208], [-8.091, 6.045, -11.198], [-2.029, 2.027, -10.03], [-1.991, 9.989, -10.034], [-2.027, 6.026, -10.038], [-5.979, 5.994, -9.944], [1.991, 6.054, -9.888], [-5.963, 10.04, -9.861], [-10.093, 6.02, -9.821], [-2.027, 4.026, -8.591], [-6.009, 3.962, -8.568], [-2.003, 8.01, -8.574], [1.997, 8.086, -8.532], [-5.992, 7.995, -8.506], [1.981, 4.044, -8.474], [-10.029, 4.006, -8.445], [-4.012, 4.004, -7.128], [-0.012, 8.041, -7.116], [-3.987, 8.012, -7.101], [-0.044, 4.03, -7.101], [-7.992, 4.004, -7.09], [-8.02, 8.025, -7.095], [3.992, 8.036, -7.079], [-0.009, 2.021, -5.676], [-0.009, 6.035, -5.684], [-8.018, 6.017, -5.678], [-8.031, 10.033, -5.675], [-4.016, 2.012, -5.684], [-4.008, 6.004, -5.686], [-4.004, 10.02, -5.678], [-6.021, 10.034, -4.257], [-10.034, 6.021, -4.257], [-6.021, 2.007, -4.257], [-6.021, 6.021, -4.257], [2.007, 6.021, -4.257], [-2.007, 2.007, -4.257], [-2.007, 6.021, -4.257], [-10.034, 4.014, -2.838], [2.007, 4.014, -2.838], [-6.021, 4.014, -2.838], [-6.021, 8.028, -2.838], [2.007, 8.028, -2.838], [-2.007, 4.014, -2.838], [-2.007, 8.028, -2.838], [-4.014, 8.028, -1.419], [-8.028, 4.014, -1.419], [0.0, 8.028, -1.419], [-4.014, 4.014, -1.419], [-8.028, 8.028, -1.419], [0.0, 0.0, -1.419], [0.0, 4.014, -1.419], [-4.014, 10.034, 0.0], [-8.028, 6.021, 0.0], [-4.014, 2.007, 0.0], [-4.014, 6.021, 0.0], [-8.028, 10.034, 0.0], [0.0, 2.007, 0.0], [0.0, 6.021, 0.0], [-2.007, 6.021, 1.419], [-6.021, 2.007, 1.419], [2.007, 6.021, 1.419], [-2.007, 2.007, 1.419], [-6.021, 6.021, 1.419], [-6.021, 10.034, 1.419], [-10.034, 6.021, 1.419], [-2.007, 8.028, 2.838], [-6.021, 4.014, 2.838], [2.007, 8.028, 2.838], [-2.007, 4.014, 2.838], [-6.021, 8.028, 2.838], [-10.034, 4.014, 2.838], [2.007, 4.014, 2.838], [0.0, 4.014, 4.257], [0.0, 8.028, 4.257], [-8.028, 8.028, 4.257], [0.0, 0.0, 4.257], [-4.014, 4.014, 4.257], [-4.014, 8.028, 4.257], [-8.028, 4.014, 4.257], [0.019, 6.017, 5.697], [-4.033, 2.005, 5.677], [-8.029, 10.026, 5.668], [0.014, 2.023, 5.678], [-4.042, 6.016, 5.693], [-4.014, 10.032, 5.686], [-8.004, 6.021, 5.69], [-2.018, 6.008, 7.068], [-2.012, 2.009, 7.057], [-6.031, 10.017, 7.084], [-10.01, 6.06, 7.092], [-2.016, 10.045, 7.112], [2.039, 6.018, 7.119], [-6.029, 5.998, 7.166], [-10.066, 4.022, 8.434], [-2.074, 4.008, 8.502], [-2.022, 8.003, 8.51], [2.059, 8.056, 8.494], [-6.039, 8.035, 8.573], [-9.975, 8.04, 8.58], [-6.02, 3.976, 8.634], [-0.026, 3.967, 9.877], [-8.131, 3.907, 9.949], [-3.998, 7.96, 9.998], [0.041, 8.088, 9.88], [0.039, 0.226, 9.982], [-3.976, 3.865, 10.117], [-8.0, 8.112, 10.141], [-1.079, 5.966, 11.028], [-5.104, 5.923, 11.27], [-4.3, 9.937, 11.504], [-8.037, 5.911, 11.482], [-8.095, 10.266, 11.525], [0.307, 2.212, 11.554], [-3.852, 1.837, 11.615], [-10.032, 4.02, 11.992], [1.269, 7.044, 11.962], [-3.027, 7.544, 12.387], [-6.664, 8.093, 12.548], [-9.756, 8.278, 12.593], [-2.939, 4.522, 12.531], [-0.328, 4.36, 13.012], [-6.156, 5.86, 13.754], [-0.631, 8.083, 13.386], [-9.868, 5.948, 13.716], [-5.428, 3.457, 13.404], [-6.2, 10.296, 13.9], [3.059, 7.612, 13.64], [-3.113, 9.643, 13.937], [-8.156, 4.096, 14.366], [-0.498, 1.915, 14.414], [-3.097, 2.402, 14.236], [-5.115, 8.088, 14.94], [-8.414, 9.452, 15.066], [0.631, 6.195, 14.771], [-2.323, 7.196, 15.175], [-4.417, 5.265, 15.604], [-7.702, 6.697, 15.656], [1.516, 3.545, 15.588], [-1.657, 4.346, 15.352], [-3.347, 9.916, 16.54], [-6.168, 10.791, 16.462], [2.605, 7.862, 16.254], [-0.241, 8.99, 16.051], [-5.191, 3.256, 17.021], [-8.21, 4.39, 17.037], [-11.195, 5.183, 16.741], [-2.24, 2.166, 17.193], [-4.131, 7.351, 17.259], [-7.114, 8.535, 17.459], [2.05, 5.364, 17.425], [-0.843, 6.224, 17.114], [-6.256, 5.78, 18.034], [-9.364, 6.655, 18.064], [-0.036, 3.813, 17.953], [-3.0, 4.496, 17.999], [-1.958, 8.249, 18.435], [-5.06, 9.271, 19.14], [-8.368, 10.404, 19.082], [0.987, 7.512, 18.555], [-6.892, 3.12, 19.192], [-9.997, 3.905, 19.122], [-0.596, 1.196, 18.988], [-4.065, 2.191, 19.343]]}, "structure_relaxed_in_r2scan": {"lattice_angstrom": [[4.014, 8.028, 0.0], [-12.041, 4.014, 0.0], [2.134, -1.985, 36.981]], "species": ["Au", "Au", "Au", "Ga", "Ga", "Ga", "Ga", "Ga", "Au", "Ga", "Au", "Au", "Ga", "Ga", "Au", "Au", "Au", "Au", "Au", "Au", "Au", "Au", "Au", "Al", "Al", "Al", "Al", "Al", "Al", "Al", "As", "As", "As", "As", "As", "As", "As", "Al", "Al", "Al", "Al", "Al", "Al", "Al", "As", "As", "As", "As", "As", "As", "As", "Al", "Al", "Al", "Al", "Al", "Al", "Al", "As", "As", "As", "As", "As", "As", "As", "Al", "Al", "Al", "Al", "Al", "Al", "Al", "As", "As", "As", "As", "As", "As", "As", "Al", "Al", "Al", "Al", "Al", "Al", "Al", "As", "As", "As", "As", "As", "As", "As", "Al", "Al", "Al", "Al", "Al", "Al", "Al", "As", "As", "As", "As", "As", "As", "As", "Al", "Al", "Al", "Al", "Al", "Al", "Al", "As", "As", "As", "As", "As", "As", "As", "Al", "Al", "Al", "Al", "Al", "Al", "Al", "As", "As", "As", "As", "As", "As", "As", "Al", "Al", "Al", "Al", "Al", "Al", "Al", "Au", "Au", "Au", "Au", "Au", "Au", "Au", "Au", "Au", "Au", "Au", "Au", "Au", "Ga", "Ga", "Ga", "Ga", "Au", "Ga", "Ga", "Ga", "Au", "Au", "Ga", "Au", "Au", "Au", "Au", "Au", "Au", "Au", "Au", "Au", "Au", "Au", "Au", "Ga", "Ga", "Ga", "Ga", "Ga", "Ga", "Ga", "Ga", "Au", "Au", "Au", "Au", "Au", "Au", "Au", "Au", "Au", "Au", "Au", "Au"], "cartesian_positions_angstrom": [[-6.184, 8.618, -17.324], [-3.19, 7.8, -17.2], [2.328, 5.857, -17.007], [0.451, 4.073, -16.467], [-2.33, 5.463, -16.485], [-8.371, 7.237, -16.356], [-5.14, 6.291, -16.284], [-2.002, 10.039, -16.05], [0.297, 9.068, -15.384], [-7.906, 4.116, -15.622], [-4.184, 3.832, -15.578], [-10.576, 5.978, -15.43], [-1.152, 1.646, -15.318], [-7.618, 10.071, -15.472], [-4.343, 9.58, -15.232], [-0.156, 6.197, -15.258], [-6.443, 7.865, -14.506], [-2.185, 7.879, -14.375], [2.278, 7.359, -14.328], [-9.749, 8.489, -14.327], [-1.744, 3.98, -14.26], [-10.007, 3.562, -14.176], [-6.159, 5.068, -13.99], [-0.05, 7.927, -12.978], [-4.28, 8.038, -12.963], [-3.994, 3.959, -12.952], [0.308, 3.992, -12.832], [-7.95, 11.983, -12.711], [-8.051, 4.093, -12.676], [-8.047, 8.033, -12.593], [-4.016, 1.943, -11.52], [-4.044, 6.012, -11.487], [0.03, 6.011, -11.396], [-4.034, 9.998, -11.403], [0.039, 2.001, -11.377], [-7.99, 10.039, -11.205], [-8.091, 6.038, -11.202], [-2.027, 2.015, -10.032], [-1.99, 9.994, -10.026], [-2.02, 6.023, -10.027], [-5.984, 5.995, -9.942], [1.983, 6.044, -9.898], [-5.959, 10.039, -9.868], [-10.096, 6.01, -9.835], [-2.026, 4.017, -8.584], [-6.007, 3.966, -8.558], [-2.004, 8.012, -8.564], [1.998, 8.075, -8.532], [-5.993, 7.998, -8.504], [1.978, 4.035, -8.478], [-10.029, 4.004, -8.446], [-4.01, 4.002, -7.127], [-0.009, 8.035, -7.117], [-3.989, 8.014, -7.1], [-0.041, 4.025, -7.103], [-7.995, 4.005, -7.09], [-8.023, 8.023, -7.1], [3.992, 8.03, -7.083], [-0.008, 2.017, -5.676], [-0.008, 6.032, -5.682], [-8.02, 6.017, -5.676], [-8.031, 10.03, -5.676], [-4.016, 2.008, -5.683], [-4.009, 6.004, -5.684], [-4.006, 10.023, -5.676], [-6.021, 10.034, -4.257], [-10.034, 6.021, -4.257], [-6.021, 2.007, -4.257], [-6.021, 6.021, -4.257], [2.007, 6.021, -4.257], [-2.007, 2.007, -4.257], [-2.007, 6.021, -4.257], [-10.034, 4.014, -2.838], [2.007, 4.014, -2.838], [-6.021, 4.014, -2.838], [-6.021, 8.028, -2.838], [2.007, 8.028, -2.838], [-2.007, 4.014, -2.838], [-2.007, 8.028, -2.838], [-4.014, 8.028, -1.419], [-8.028, 4.014, -1.419], [0.0, 8.028, -1.419], [-4.014, 4.014, -1.419], [-8.028, 8.028, -1.419], [0.0, 0.0, -1.419], [0.0, 4.014, -1.419], [-4.014, 10.034, 0.0], [-8.028, 6.021, 0.0], [-4.014, 2.007, 0.0], [-4.014, 6.021, 0.0], [-8.028, 10.034, 0.0], [0.0, 2.007, 0.0], [0.0, 6.021, 0.0], [-2.007, 6.021, 1.419], [-6.021, 2.007, 1.419], [2.007, 6.021, 1.419], [-2.007, 2.007, 1.419], [-6.021, 6.021, 1.419], [-6.021, 10.034, 1.419], [-10.034, 6.021, 1.419], [-2.007, 8.028, 2.838], [-6.021, 4.014, 2.838], [2.007, 8.028, 2.838], [-2.007, 4.014, 2.838], [-6.021, 8.028, 2.838], [-10.034, 4.014, 2.838], [2.007, 4.014, 2.838], [0.0, 4.014, 4.257], [0.0, 8.028, 4.257], [-8.028, 8.028, 4.257], [0.0, 0.0, 4.257], [-4.014, 4.014, 4.257], [-4.014, 8.028, 4.257], [-8.028, 4.014, 4.257], [0.014, 6.018, 5.698], [-4.03, 2.009, 5.672], [-8.041, 10.026, 5.662], [0.005, 2.024, 5.673], [-4.032, 6.02, 5.69], [-4.01, 10.032, 5.675], [-8.002, 6.026, 5.68], [-2.015, 6.014, 7.09], [-2.017, 2.015, 7.07], [-6.034, 10.02, 7.063], [-10.014, 6.066, 7.08], [-2.014, 10.048, 7.107], [2.032, 6.031, 7.13], [-6.025, 6.0, 7.153], [-10.062, 4.026, 8.392], [-2.081, 4.012, 8.523], [-2.009, 8.02, 8.514], [2.068, 8.068, 8.506], [-6.041, 8.034, 8.548], [-9.981, 8.045, 8.582], [-6.045, 3.99, 8.61], [-0.023, 3.959, 9.887], [-8.161, 3.899, 9.929], [-4.0, 8.053, 9.962], [0.051, 8.102, 9.897], [0.081, 0.207, 9.959], [-4.018, 3.853, 10.09], [-7.988, 8.127, 10.109], [-1.04, 5.969, 11.055], [-5.131, 5.976, 11.24], [-4.29, 9.972, 11.494], [-8.03, 5.929, 11.426], [-8.081, 10.249, 11.47], [0.288, 2.179, 11.543], [-3.893, 1.867, 11.621], [-10.016, 4.042, 12.046], [1.308, 7.014, 11.976], [-3.044, 7.563, 12.36], [-6.688, 8.086, 12.577], [-9.733, 8.31, 12.721], [-2.997, 4.59, 12.502], [-0.37, 4.301, 12.991], [-6.165, 5.847, 13.783], [-0.599, 8.088, 13.382], [-9.792, 5.96, 13.704], [-5.416, 3.44, 13.447], [-6.196, 10.285, 13.89], [3.121, 7.546, 13.65], [-3.131, 9.647, 13.938], [-8.158, 4.048, 14.414], [-0.494, 1.869, 14.371], [-3.07, 2.379, 14.201], [-5.088, 8.085, 14.916], [-8.348, 9.402, 15.13], [0.668, 6.164, 14.778], [-2.296, 7.172, 15.098], [-4.389, 5.229, 15.549], [-7.744, 6.633, 15.644], [1.492, 3.501, 15.562], [-1.642, 4.288, 15.337], [-3.384, 9.904, 16.58], [-6.182, 10.807, 16.486], [2.642, 7.813, 16.257], [-0.209, 8.955, 16.027], [-5.173, 3.215, 17.029], [-8.208, 4.398, 17.115], [-11.212, 5.183, 16.785], [-2.274, 2.151, 17.216], [-4.078, 7.346, 17.206], [-7.119, 8.487, 17.446], [2.014, 5.359, 17.377], [-0.9, 6.242, 17.091], [-6.236, 5.805, 18.0], [-9.41, 6.748, 18.064], [-0.105, 3.81, 17.875], [-3.005, 4.552, 17.956], [-1.922, 8.287, 18.449], [-5.106, 9.276, 19.089], [-8.382, 10.416, 19.055], [0.987, 7.494, 18.543], [-6.857, 3.089, 19.208], [-10.029, 3.917, 19.158], [-0.614, 1.213, 19.031], [-4.028, 2.224, 19.333]]}}], "notes_on_the_results": {"notes": ["the search could add or remove atoms at the chemical potentials given, as if from a reservoir, and the interface energy includes what that gained; had the two crystals been their only source, with pure elements left over, the same cells would give 0.88 J/m², or less if those elements reacted in turn", "the learned potential has this contact's own cell up to 4% from r²SCAN's, so its choice of cells, and the strain energy that the interface energy rests on, are less sure"]}, "run_times": ["structure search with the learned potential PET-MAD, 3 runs (194 to 211 atoms): 775 to 1,347 s each on 16 vCPUs (AMD EPYC, Intel Xeon).", "r²SCAN relaxation in our DFT code, 2 runs (194 to 198 atoms): 281 to 399 s each on 16 vCPUs (AMD EPYC).", "r²SCAN single point in our DFT code (194 atoms): 221 s on 60 vCPUs (AMD EPYC).", "r²SCAN relaxation in our DFT code (211 atoms): 325 s on 60 vCPUs (AMD EPYC).", "r²SCAN single point in our DFT code, 2 runs (198 to 211 atoms): 169 to 185 s each on 60 vCPUs (AMD EPYC)."]}